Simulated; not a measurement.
{"formula": "C16H18Se2", "space_group": "P-1", "property": "spin–orbit splittings at the band edges", "method": {"name": "r²SCAN with spin–orbit coupling", "program": "dft", "known_error": "In our tests on 11 semiconductors with no atom heavier than tellurium, r²SCAN's split-off energies were typically 5% under the measured ones (in Carrier and Wei, arXiv:cond-mat/0403409), while its gaps are usually too narrow, and its spin splittings have had only one test against measurement (Sakano et al., arXiv:1205.3005)."}, "notes": ["The bands, and so the gap, were made self-consistent with spin–orbit coupling, with no atom moved.", "The crystal has an inversion, which with time reversal keeps every level twofold, so no band's spins are split.", "Coordinates of k are in the reciprocal axes of the conventional cell.", "The remaining notes are on the crystal's structure and ground state.", "In a crystal of molecules, the gap in r²SCAN+rVV10 was typically 35 to 45% narrower than by G₀W₀ in our tests."], "values": {"r²SCAN_gap_without_the_coupling_eV": 2.93, "r²SCAN_gap_with_the_coupling_eV": 2.92, "valence_top_at": "zone-boundary point k = (0, 0.5, 0.5)", "conduction_bottom_at": "zone-boundary point k = (0, 0.5, 0)", "valence_spin_splitting_meV": 0, "valence_spin_splitting_coefficient_α_eV_Å": 0, "conduction_spin_splitting_meV": 0, "conduction_spin_splitting_coefficient_α_eV_Å": 0}, "structure": {"cell": {"a": 8.173, "b": 8.717, "c": 10.582, "alpha": 83.42, "beta": 68.7, "gamma": 83.21}, "sites": [["C", "2i", 0.0261, 0.274, 0.4324], ["C", "2i", 0.0091, 0.5864, 0.6378], ["C", "2i", 0.0819, 0.772, 0.8969], ["C", "2i", 0.1225, 0.4677, 0.244], ["C", "2i", 0.1109, 0.7874, 0.44], ["C", "2i", 0.1926, 0.1951, 0.3822], ["C", "2i", 0.1827, 0.4957, 0.5899], ["C", "2i", 0.1945, 0.9037, 0.8589], ["C", "2i", 0.2154, 0.8833, 0.0936], ["C", "2i", 0.2426, 0.9744, 0.7263], ["C", "2i", 0.2555, 0.9588, 0.9525], ["C", "2i", 0.2876, 0.3876, 0.1951], ["C", "2i", 0.3231, 0.2504, 0.2648], ["C", "2i", 0.3499, 0.0968, 0.6852], ["C", "2i", 0.3582, 0.0849, 0.911], ["C", "2i", 0.4069, 0.1531, 0.7786], ["H", "2i", -0.0028, 0.7631, 1.0038], ["H", "2i", 0.0006, 0.7744, 0.8347], ["H", "2i", 0.0751, 0.8682, 0.145], ["H", "2i", 0.061, 0.8952, 0.3985], ["H", "2i", 0.0934, 0.575, 0.1905], ["H", "2i", 0.175, 0.3757, 0.6321], ["H", "2i", 0.1526, 0.7043, 0.362], ["H", "2i", 0.2213, 0.0886, 0.437], ["H", "2i", 0.194, 0.9314, 0.6554], ["H", "2i", 0.2435, 0.4984, 0.4793], ["H", "2i", 0.23, 0.8085, 0.4576], ["H", "2i", 0.256, 0.9519, 0.1554], ["H", "2i", 0.2859, 0.7679, 0.0916], ["H", "2i", 0.3879, 0.1486, 0.5814], ["H", "2i", 0.3884, 0.4324, 0.1038], ["H", "2i", 0.4008, 0.1297, 0.9845], ["H", "2i", 0.4518, 0.1871, 0.2291], ["H", "2i", 0.4876, 0.2505, 0.7487], ["Se", "2i", 0.2208, 0.5649, 0.8765], ["Se", "2i", 0.365, 0.5786, 0.6427]], "relaxed_in": "r²SCAN+rVV10", "starting_structure": "a measured one from the Crystallography Open Database"}, "ground_state": {"method": "r²SCAN+rVV10", "program": "dft", "energy_above_hull_meV_per_atom": 114, "magnetic_order": "none"}, "notes_on_the_results": {"notes": ["Without the coupling, neither edge is a threefold level that lies clear of the other bands, so no split-off energy is given.", "The remaining notes are on the crystal's structure and ground state.", "Its volume ends 8% smaller than in the measured structure from which it began. The calculation leaves out thermal and zero-point expansion."]}, "run_times": {"this_property": ["r²SCAN single point, 2 runs (72 atoms): 7 s (18 k-points) and 52 s (72 k-points) on 16 vCPUs.", "r²SCAN single point with band energies, 2 runs (72 atoms, 18 k-points): 19 s (bands at 14 k-points) and 40 s (bands at 70 k-points) on 16 vCPUs (Intel Xeon).", "r²SCAN+SOC single point with band energies (72 atoms, 18 k-points, with a search for the band edges over many further k-points): 47 s on 16 vCPUs (Intel Xeon).", "Together these used 44 vCPU-minutes."]}}